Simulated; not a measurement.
{"formula": "LaAu3Ge", "space_group": "Cm", "property": "surface energy and work function", "of": {"face": "(0 0 1)", "terminations": ["Au, with La at 1.05 Å beneath it as cut", "2 Au, with Ge at 1.05 Å beneath it as cut"]}, "method": {"name": "r²SCAN on a slab", "program": "dft", "known_error": "In our r²SCAN tests, work functions were 0.2 eV too low on average and up to 0.7 (37 faces of 16 crystals), and five elements' mean surface energies within 21% of measurement; compounds' are untested."}, "notes": ["The surface stress is rough: in our test on one face of a metal, it went from 0.8 to 1.9 N/m with the mesh and the thickness.", "The cut breaks 18.6 Au–Au (2.81 to 2.82 Å), 18.6 La–Au (3.40 to 3.61 Å) and 4.6 La–Ge (3.67 Å) bonds per nm², for the two new faces together.", "The slab's two sides differ, so its energy and stress are their means, and any pair of numbers is in the order of the terminations.", "The slab is bare and stoichiometric. A learned potential (PET-OMat) chose its cut and starting positions, from which r²SCAN relaxed it, with its middle held. A reconstruction may have been missed, and no other thickness was tried.", "The values leave out spin–orbit coupling."], "caution": "The crystal's structure or ground state is in some doubt; see the notes after the results.", "values": {"mean_surface_energy_J_per_m2": 1.01, "work_function_eV": [4.18, 4.49], "mean_tensile_surface_stress_averaged_over_directions_N_per_m": 0.0, "outer_atoms_move_out_from_slab_middle_A": [{"Au": 0.12}, {"Au": -0.19}]}, "structure": {"cell": {"a": 6.564, "b": 6.557, "c": 6.027, "beta": 123.1}, "sites": [["La", "2a", 0, 0, 0], ["Au", "2a", 0.3724, 0, 0.7926], ["Au", "4b", 0.4962, 0.2218, 0.4816], ["Ge", "2a", 0.6748, 0, 0.2741]], "relaxed_in": "r²SCAN", "starting_structure": "a calculated one from the Alexandria database", "slab": {"atoms": 20, "thickness_A": 20.2, "surface_cell": {"a": 4.64, "b": 4.64, "gamma": 90.1}}}, "ground_state": {"method": "r²SCAN", "program": "dft", "energy_above_hull_meV_per_atom": 34, "magnetic_order": "none"}, "notes_on_the_results": {"notes": ["Another cut of this face gives 1.04 J/m², as the mean of its two sides.", "The remaining notes are on the crystal's structure and ground state.", "The crystal's relaxation moved far from the starting structure."]}, "run_times": {"this_property": ["The learned potential PET-OMat, first guess at the structure, which DFT may not use (5 atoms): 10 s on 4 vCPUs (AMD EPYC).", "The learned potential PET-OMat, screening and relaxations of candidate slabs, 3 runs (at most 112 atoms): from 61 s (1 face) to 2.6 min (12 faces) on 16 vCPUs, summing to 4.7 min.", "r²SCAN relaxation in a fixed cell (30 atoms, 36 k-points, cell with vacuum, 7 steps): 7 s on one H100 GPU.", "r²SCAN single point, 3 runs: from 1.7 min (5 atoms, 1,872 k-points) to 4.5 min (30 atoms, 81 k-points, cell with vacuum) on 4 vCPUs (Intel Xeon), summing to 8.2 min.", "r²SCAN relaxation in a fixed cell, 4 runs (cell with vacuum): from 87 s (20 atoms, 64 k-points, 6 steps) to 11 min (40 atoms, 30 k-points, 12 steps) on 16 vCPUs, summing to 22 min.", "r²SCAN single point, 7 runs: from 37 s (10 atoms, 936 k-points) to 5.7 min (40 atoms, 63 k-points, cell with vacuum) on 16 vCPUs, summing to 13 min.", "Together these used 11 vCPU-hours and 7 s of an H100.", "These runs were for 5 cuts of its faces together."]}}